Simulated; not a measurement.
{"formula": "C8H8N2O3", "space_group": "P-1", "property": "effective masses", "method": {"name": "r²SCAN+rVV10 without spin–orbit coupling or phonons, as the bare bands' conductivity masses, averaged over each edge's carriers at 300 K", "program": "The DFT code and BoltzTraP2 26.3.1"}, "notes": ["A carrier's mass is the harmonic mean over directions.", "The distance to the next band is the least at one k-point, among the states within 0.1 eV of the edge.", "A density-of-states mass gives the effective density of states at 300 K, and can lie under the conductivity mass where a band isn't parabolic.", "Values are capped at 50 mₑ. A heavier mass is only rough, and the interpolation's noise can make it far too light.", "Coordinates of k are in the reciprocal axes of the conventional cell.", "The remaining notes are on the crystal's structure and ground state.", "In a crystal of molecules, the gap in r²SCAN+rVV10 was typically 35 to 45% narrower than by G₀W₀ in our tests."], "values": {"electron_mass_mₑ": 6.9, "electron_masses_by_direction_mₑ": {"at 26° from [1−10]": 3.8, "at 12° from [110]": 7.5, "at 7° from the normal to the ab plane": 27}, "electron_density_of_states_mass_mₑ": 5.7, "effective_density_of_conduction_states_at_300_K_per_cm3": 3.4e+20, "conduction_bottom_at": "zone-boundary point k = (0, 0.5, 0)", "distance_to_the_next_conduction_band_eV": 0.04, "hole_mass_mₑ": 3.4, "hole_masses_by_direction_mₑ": {"along a": 1.2, "at 10° from the normal to the ac plane": 31, "at 11° from c": "over 50"}, "hole_density_of_states_mass_mₑ": 7.5, "effective_density_of_valence_states_at_300_K_per_cm3": 5.2e+20, "valence_top_at": "zone-boundary point k = (0.5, 0, 0.5)", "distance_to_the_next_valence_band_eV": 0.0}, "structure": {"cell": {"a": 4.417, "b": 8.608, "c": 10.603, "alpha": 70.96, "beta": 87.37, "gamma": 89.64}, "sites": [["C", "2i", 0.0113, 0.2345, 0.1542], ["C", "2i", 0.0857, 0.2171, 0.2854], ["C", "2i", 0.135, 0.1331, 0.0867], ["C", "2i", 0.25, 0.5864, 0.7774], ["C", "2i", 0.2899, 0.0996, 0.354], ["C", "2i", 0.3342, 0.0144, 0.1563], ["C", "2i", 0.413, -0.0011, 0.287], ["C", "2i", 0.4766, 0.4578, 0.7729], ["H", "2i", 0.0696, 0.6564, 0.5804], ["H", "2i", 0.0742, 0.1466, -0.0142], ["H", "2i", 0.1723, 0.3672, 0.5921], ["H", "2i", 0.1779, 0.658, 0.3826], ["H", "2i", 0.3023, 0.6032, 0.971], ["H", "2i", 0.3427, 0.0889, 0.4551], ["H", "2i", 0.43, 0.9284, 0.1105], ["H", "2i", 0.4267, 0.0955, 0.6651], ["O", "2i", 0.0006, 0.6893, 0.4282], ["O", "2i", 0.3682, 0.5994, 0.1272], ["O", "2i", 0.4921, 0.4244, 0.6661], ["N", "2i", 0.0807, 0.669, 0.6765], ["N", "2i", 0.1982, 0.6416, 0.8804]], "relaxed_in": "r²SCAN+rVV10", "starting_structure": "a measured one from the Crystallography Open Database"}, "ground_state": {"method": "r²SCAN+rVV10", "program": "dft", "energy_above_hull_meV_per_atom": 156, "magnetic_order": "none"}, "notes_on_the_results": {"notes": ["Holes, whose edge lies at the zone-boundary point k = (0.5, 0, 0.5): 1.18 mₑ along a, 30.9 at 10° from the normal to the ac plane and 200 at 11° from c, with a harmonic mean of 3.38. Their density-of-states mass, with all bands and valleys, is 7.52 mₑ. At the edge's own wavevector, the next band lies 0.04 eV lower. Among the states within 0.1 eV of the edge, that vertical distance falls to zero."], "on_the_method": {"known_error": "We have no test on crystals of molecules or on bands as narrow as its electrons' and holes', whose masses depend strongly on the functional, and whose real carriers often hop as small polarons."}}, "run_times": {"this_property": ["r²SCAN+rVV10 single point with band energies, 5 runs (42 atoms, 30 k-points): from 13 s (bands at 265 k-points) to 46 s (bands at 320 k-points) on 16 vCPUs, summing to 2.2 min.", "BoltzTraP2, band interpolation and Boltzmann transport (42 atoms, 6 bands, 606 irreducible k-points): 7 s on 4 vCPUs (Intel Xeon).", "Together these used 35 vCPU-minutes."]}}